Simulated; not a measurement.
{"formula": "BaCa4Pd2", "space_group": "Ima2", "property": "plasma frequency and Fermi velocity", "method": {"name": "r²SCAN", "program": "The DFT code and BoltzTraP2 26.3.1", "known_error": "In our tests on 28 metals, its plasma frequencies missed the measured ones by 13% in the median and were mostly too high, most of all in the magnets Fe and FeSn, at 1.7 and 2.6 times the measured."}, "notes": ["BoltzTraP2 interpolated the bands from 1372 irreducible k-points. The sums over the Fermi surface are at 300 K, without spin–orbit coupling. The plasma frequency is Drude's, unscreened. All electrons are taken to have one mean free path λ, which isn't calculated. Correlations that make electrons heavier are left out."], "structure": {"cell": {"a": 8.233, "b": 17.03, "c": 6.879}, "sites": [["Ba", "4b", 0.25, 0.1141, 0], ["Ca", "4b", 0.25, 0.5044, 0.0091], ["Ca", "4b", 0.25, 0.613, 0.5216], ["Ca", "8c", 0.0093, 0.6818, 0.9686], ["Pd", "4a", 0, 0, 0.2267], ["Pd", "4b", 0.25, 0.7385, 0.2342]], "relaxed_in": "r²SCAN", "starting_structure": "a calculated one from the Alexandria database"}, "values": {"plasma_frequency_eV": 2.0, "rms_fermi_velocity_1e5_m_per_s": 2.82, "resistivity_times_mean_free_path_1e-16_ohm_m2": 38.1, "lowest_plasma_frequency_eV": 1.52, "highest_plasma_frequency_eV": 2.43, "resistivity_times_mean_free_path_along_best_axis_1e-16_ohm_m2": 28.3, "resistivity_times_mean_free_path_along_worst_axis_1e-16_ohm_m2": 60.4}, "ground_state": {"method": "r²SCAN", "program": "dft", "energy_above_hull_meV_per_atom": 83, "magnetic_order": "none"}, "notes_on_the_results": {"notes": ["The plasma frequency is 2.43 eV along a, 1.94 along c and 1.52 along b, with a root mean square of 2.00. On their own k-mesh, these sums have 0.66 states per eV and atom at the Fermi level.", "The resistivity times λ is 28.3 × 10⁻¹⁶ Ω m² along a, 37.4 along c and 60.4 along b, with a harmonic mean of 38.1."]}, "run_times": {"this_property": ["r²SCAN single point with band energies, 10 runs (14 atoms, 96 k-points): from 12 s (bands at 32 k-points) to 83 s (bands at 686 k-points) on 16 vCPUs, summing to 9.2 min.", "BoltzTraP2, band interpolation and Boltzmann transport, 5 runs (14 atoms, 8 bands): from 5 s (520 irreducible k-points) to 25 s (1,372 irreducible k-points) on 4 vCPUs, summing to 51 s.", "Together these used 2.5 vCPU-hours."]}}